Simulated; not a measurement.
{"formula": "PtHg", "space_group": "P4/mmm", "property": "sound speeds, the Debye temperature, and rough estimates of the thermal conductivity", "method": {"name": "Christoffel's equation for sound, starting from the crystal as relaxed in rVV10", "program": "VASP 6.6.1", "run_in": "rVV10", "by_quantity": ["Debye temperature, longitudinal speed of sound, transverse speed of sound: rVV10, from the elastic constants"], "in_general": "The elastic constants, from strained cells in the ground state's own method, give the speeds and the Debye temperature. Cahill's model gives the conductivity of a glass, and Slack's formula a rough one for the crystal, with no scattering calculated and the anharmonicity guessed from Poisson's ratio. In our test on 51 measured crystals, with r²SCAN's elastic constants, Slack's was typically off by a factor of 2.6, either way. The ground state's own program gives the stresses. Our own scripts fit the elastic constants to them, and apply the published formulas."}, "values": {"longitudinal_sound_speed_of_a_polycrystal_in_km/s": 3.17, "shear_sound_speed_of_a_polycrystal_in_km/s": 1.31, "Debye_mean_of_the_sound_speeds_in_km/s": 1.47, "highest_sound_speed_in_any_direction_in_km/s": 3.32, "lowest_sound_speed_in_any_direction_in_km/s": 1.06, "acoustic_impedance_of_a_polycrystal_in_MRayl": 55.7, "Debye_temperature_from_the_elastic_constants_in_K": 165, "least_lattice_thermal_conductivity_at_300_K_by_Cahill's_model_in_W/(m_K)": 0.44, "lattice_thermal_conductivity_at_300_K_by_Slack's_formula_in_W/(m_K)": null}, "structure": {"cell": {"a": 3.06, "c": 3.996}, "sites": [["Pt", "1a", 0, 0, 0], ["Hg", "1d", 0.5, 0.5, 0.5]], "relaxed_in": "rVV10", "starting_structure": "a measured one from the Crystallography Open Database"}, "notes_on_the_results": {"notes": ["Sound, from the elastic constants by VASP's rVV10: in a polycrystal 3.17 km/s lengthwise and 1.31 in shear, from a bulk modulus of 137 GPa, a shear modulus of 30.0 GPa and a density of 17.56 g/cm³. Its acoustic impedance is 55.7 MRayl.", "The three waves' speeds in km/s are 3.32, 1.34 and 1.06 along a; 3.12, 1.34 and 1.34 along c. Over all directions they range from 1.06 to 3.32.", "Debye temperature: 165 K, from a mean speed of 1.47 km/s, which is over the single crystal's directions and weights the slowest waves most.", "Cahill's model gives 0.44 W/(m K) at 300 K for the conductivity that its lattice would have as a glass, which is roughly the least that it could have.", "In rVV10 it is a metal, whose electrons carry and scatter heat, so Slack's estimate is left out."]}, "run_times": {"this_calculation": ["The learned potential PET-OMat, finite-difference Hessian to precondition DFT's relaxation, 4 runs (2 atoms): 1 s each on 4 vCPUs (Intel Xeon), summing to 4 s.", "VASP, rVV10 relaxation in a fixed cell for the elastic constants, 4 runs (2 atoms, 15,309 k-points, 1 step): 3.6 to 27 min each on 16 vCPUs, summing to 62 min.", "Together these used 16 vCPU-hours."]}}